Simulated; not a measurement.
{"formula": "SmMnSi", "space_group": "P4/nmm", "property": "optical response and colour of a metal", "method": {"name": "r²SCAN", "program": "our DFT code", "known_error": "In our tests on 21 metals, its reflectance near 633 nm missed the measured one by 4 percentage points in the median, but by 19 to 28 in copper, TiN and AuAl₂, and in an earlier test by 38 in VN."}, "notes": ["The spectrum is that of independent particles, without local fields or spin–orbit coupling. The free electrons' damping isn't calculated, but taken as 0.1 eV. The transitions between bands are smeared by 0.1 eV, and their lifetimes, which would smooth peaks and dips, are left out.", "A reflectance is a flat surface's at normal incidence, and the colour is that of its mirror reflection in daylight. They and ε are means over polarisations. The film is free-standing and has that mean ε, and the sunlight is AM1.5G. The sphere is far smaller than the wavelength, and a value for a range is a mean over photon energy.", "These are the figures of the magnetic order that is given, and can change much with that order. The plasma energy and colour can be far off if the moments are false. The 4f electrons of Sm are held in the core, so every transition from or to them is missing.", "The remaining notes are on the crystal's structure and ground state.", "Sm is calculated as trivalent, with its 4f electrons held in the core, so their moment and levels are left out. Its PAW file is pslibrary's, regenerated with an added f projector that was set by agreement with VASP.", "r²SCAN can give a metal moments that are too large, or that the real one lacks, and can choose the wrong order.", "r²SCAN's large moments on Mn made several metals' volumes over 5% too large in our tests."], "caution": "Some of these results are doubtful; see the notes after them.", "structure": {"origin_choice": 2, "cell": {"a": 4.083, "c": 7.294}, "sites": [["Sm", "2c", 0.25, 0.25, 0.347], ["Mn", "2a", 0.75, 0.25, 0], ["Si", "2c", 0.25, 0.25, 0.7863]], "relaxed_in": "r²SCAN", "starting_structure": "a calculated one from the Materials Project"}, "values": {"unscreened_plasma_energy_of_free_electrons_eV": null, "polarisation_of_plasmon_and_onset": "none, as they are those of the mean ε", "lowest_plasmon_eV": null, "interband_onset_eV": null, "reflectance_percent": {"450 nm": 45, "550 nm": 48, "633 nm": 50, "650 nm": 50}, "permittivity_at_633_nm": {"ε1": 6.2, "ε2": 21}, "interband_ε2": {"0.5 eV": 27, "0.75 eV": 26, "1 eV": 25, "1.25 eV": 23, "1.5 eV": 22, "2 eV": 21, "3 eV": 11, "5 eV": 9.9}, "colour_CIELAB": {"L*": 75, "a*": 1, "b*": 4, "C*": 4}, "sunlight_absorbed_by_an_opaque_piece_percent": 50, "daylight_through_a_10_nm_film_percent": 26, "width_of_hyperbolic_range_eV": 0.0, "absorption_of_a_small_sphere_in_water_um2_per_um3": {"400 to 700 nm": 15, "700 to 1350 nm": 4.2}, "mean_interband_ε2_from_800_to_2500_nm": 25}, "ground_state": {"method": "r²SCAN", "program": "our DFT code", "energy_above_hull_meV_per_atom": 0, "magnetic_order_without_4f_moments": "antiferromagnetic"}, "notes_on_the_results": {"notes": ["In this method it is a semimetal, whose few free carriers depend on how the Fermi level is smeared. Their plasma energy comes out about 0.9 eV (0.8 across c and 1.0 along c), which is too rough to count as a value, and the plasmon gets none either.", "Up to 8 eV, the mean ε₂ of the transitions between bands has a local peak of 27 at 0.6 eV. It is already over 1 at 0.3 eV, the lowest energy that is looked at, so no onset is given.", "At 633 nm, depending on the polarisation, it reflects 52% across c and 47% along c, a contrast of 5 points.", "The absorption of a small sphere of it in water has no strong, clear peak between 0.5 and 5 eV, but rises to 44 μm² per μm³ by 5 eV. The sphere's plasmon needs ε₁ near −3.5 and a small ε₂.", "From 4.29 eV to 4.57 eV, ε₁ is negative for one polarisation and positive for another, and that is the widest of several such stretches. But to count as hyperbolic it has to be larger in size than ε₂ in both, and no such range is 0.05 eV wide. Within that stretch it comes nearest at 4.44 eV, where ε is 1.6 + 8.9i across c and −1.4 + 9.3i along c."]}, "run_times": {"this_property": ["Our DFT code, r²SCAN single point with independent-particle optics (6 atoms, 720 k-points, 56 empty bands, spin-polarised): 25 min on 4 vCPUs (AMD EPYC)."]}}